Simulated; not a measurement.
{"formula": "Sr3RhTi2O9", "space_group": "P-3m1", "property": "relaxed structure and formation energy", "method": {"name": "r²SCAN", "program": "dft", "known_error": "On oxides and halides in our tests, it missed measured formation enthalpies by 0.07 eV per atom and volumes by 1% on average. Its competing phases and elements may have used any of our builds. Put on one zero, their energies agreed within 0.13 meV per atom in nine of ten, but about one magnetic run in fifty ended in another state."}, "notes": ["The hull is built from a list of measured and predicted phases of these elements, in the same method. Most of those were relaxed by a learned potential and then loosely by DFT, which in a few left the potential's cell as it was.", "In our tests the cohesive energies of 22 transition metals missed by 0.4 eV per atom on average, and a compound carries its elements' errors in proportion.", "The states at the Fermi level are averaged over about 0.1 eV.", "A label such as Sr1 counts that element's sites, in the structure's order.", "The formation energy is relative to fcc Sr (ferromagnetic in r²SCAN, unlike the real metal; the moments lower that metal by about 8 meV per Sr atom), fcc Rh, ω-Ti (lower in r²SCAN than its usual form) and O₂ molecules.", "Our list of phases has no other structure of this formula, so none was compared.", "Without a U, r²SCAN can turn an insulating oxide or halide with moments into a metal.", "The calculation leaves out spin–orbit coupling, which is strong on Rh, and can change or remove the moments, and with them the order and any gap.", "r²SCAN can give a metal moments that are too large, or that the real one lacks, and can choose the wrong order."], "caution": "Some of these results are doubtful; see the notes after them.", "structure": {"cell": {"a": 5.525, "c": 6.774}, "sites": [["Sr", "1a", 0, 0, 0], ["Sr", "2d", "1/3", "2/3", 0.3341], ["Rh", "1b", 0, 0, 0.5], ["Ti", "2d", "1/3", "2/3", 0.8336], ["O", "3e", 0.5, 0, 0], ["O", "6i", 0.1678, 0.8322, 0.6684]], "relaxed_in": "r²SCAN", "before_relaxation": {"source": "a calculated one from the Alexandria database", "space_group": "P-3m1", "cell": {"a": 5.585, "c": 6.849}, "sites": [["Sr", "1a", 0, 0, 0], ["Sr", "2d", "1/3", "2/3", 0.3337], ["Rh", "1b", 0, 0, 0.5], ["Ti", "2d", "1/3", "2/3", 0.8341], ["O", "3e", 0.5, 0, 0], ["O", "6i", 0.1682, 0.8318, 0.6691]]}}, "values": {"formation_energy_eV_per_atom": -2.927, "energy_above_hull_meV_per_atom": 0, "cohesive_energy_eV_per_atom": 5.98, "band_gap_eV": 0.0, "states_at_fermi_level_per_eV_per_atom": 0.27, "unenhanced_sommerfeld_coefficient_mJ_per_K2_per_mol_of_atoms": 0.64, "density_g_per_cm3": 5.61, "volume_Å3_per_atom": 11.94, "magnetic_order": "ferromagnetic", "kind_of_order_is_decided_in_this_method": true, "net_moment_μB_per_formula_unit": 1.0, "dimensions_of_bonding": 3, "is_polar": false, "nearest_neighbours_Å": {"Ti–O": 1.94, "Rh–O": 1.97, "Sr–O": 2.76}, "neighbours": {"Sr1": "12 O at 2.76 Å [SrO₁₂ cuboctahedron]", "Sr2": "12 O (9 at 2.76 and 3 at 2.77 Å) [SrO₁₂ cuboctahedron]", "Rh": "6 O at 1.97 Å [RhO₆ octahedron]", "Ti": "6 O (3 at 1.94 and 3 at 1.95 Å) [TiO₆ octahedron]", "O1": "2 Ti at 1.95 Å (180° apart) and 4 Sr (2 at 2.76 and 2 at 2.77 Å)", "O2": "1 Ti at 1.94 Å, 1 Rh at 1.97 Å (Ti–O–Rh 180°) and 4 Sr at 2.76 Å"}, "shortest_distances_of_other_pairs_Å": {"Sr–Rh": 3.38, "Sr–Ti": 3.38, "Sr–Sr": 3.9, "Ti–Ti": 3.91, "Rh–Ti": 3.91}, "lowest_mixture_of_other_formulas": [{"formula": "Sr2RhTiO6", "space_group": "Fm-3m", "share_of_atoms": 0.667, "formation_energy_eV_per_atom": -2.663, "structure_is_from": "Alexandria"}, {"formula": "SrTiO3", "space_group": "I4/mcm", "share_of_atoms": 0.333, "formation_energy_eV_per_atom": -3.454, "structure_is_from": "the Materials Project"}], "energy_above_that_mixture_meV_per_atom": 0}, "notes_on_the_results": {"notes": ["A learned potential took the relaxation's first steps, and DFT finished it. Its relaxation looked for no distortion of lower symmetry, except any that an order of spins or orbitals brings. A separate calculation of its harmonic phonons, in the same method, gave an imaginary mode. That may mean that the crystal would distort at 0 K, but in a metal or a magnet it can also be only an error of that calculation. These values are for the structure as given.", "Through its 12 O, Sr1 shares faces with 6 Sr, 2 Rh and 6 Ti, and corners with 12 Sr. Through its 12 O, Sr2 shares faces with 6 Sr, 3 Rh and 5 Ti, and corners with 12 Sr. Through its 6 O, Rh shares faces with 8 Sr, and corners with 6 Ti. Through its 6 O, Ti shares faces with 8 Sr, and corners with 3 Rh and 3 Ti (Ti–O–Ti 180°).", "The relaxed crystal is itself among the listed phases, one from Alexandria.", "The Rh ions lie on a symmetry axis and, by a rough count from the net moment, may have their d level partly filled. Uniform strains that split it led to no clearly lower state, but no run started from a Jahn–Teller distortion that alternates from ion to ion. So r²SCAN could have missed a gap that needs such a distortion, or an order of the orbitals or charges.", "Its Fermi level lies about 0.2 eV below a gap of about 1.8 eV, with 1 hole between them for every 15 atoms."]}, "run_times": {"relaxation_and_ground_state": ["The learned potential PET-MAD, first guess at the structure, which DFT may not use (15 atoms): 10 s on 4 vCPUs (Intel Xeon).", "r²SCAN single point, 7 runs (15 atoms): from 9 s (144 k-points, light settings) to 19 s (144 k-points, spin-polarised, light settings) on 4 vCPUs (AMD EPYC), summing to 88 s.", "r²SCAN single point, 16 runs (spin-polarised): from 6 s (15 atoms, 135 k-points, light settings) to 3.7 min (60 atoms, 288 k-points) on 16 vCPUs (AMD EPYC), summing to 9.4 min.", "r²SCAN relaxation, 2 runs (spin-polarised): 13 s (15 atoms, 288 k-points, 6 steps) and 87 s (60 atoms, 60 k-points, 5 steps) on 16 vCPUs (AMD EPYC).", "r²SCAN single point with band energies, 2 runs (15 atoms, 1,152 k-points, spin-polarised): 20 s (bands at 23 k-points) and 27 s (bands at 131 k-points) on 16 vCPUs (AMD EPYC).", "Together these used 3.3 vCPU-hours."]}}